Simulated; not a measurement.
{"formula": "Ag6SiO4(SeO4)", "space_group": "I4_1/amd", "property": "point defect", "of": {"defect": "interstitial Ag"}, "method": {"name": "r²SCAN supercell at one k-point, searched from several starting structures in PBEsol, relaxed in VASP, given its energies by single points in our DFT code, corrected for its size, and set against HSE06's band edges", "program": "VASP 6.6.1 for the supercells' structures, with our DFT code for their energies, our DFT code for the band edges and the permittivity, and pydefect 0.10.1 for the correction", "known_error": "This sort of defect wasn't checked systematically, but donors' levels deeper than 0.1 eV were 0.4 eV from measured ones on average, and anion vacancies' 0.6 eV; formation energies were 0.5 eV off for Schottky and Frenkel pairs, nearly all in halides, and a like calculation of neutral oxygen vacancies was 0.8 eV off; those tests had no host whose gap r²SCAN closes. All those tests but the oxygen vacancies' had VASP's energies for the supercells, and not our DFT code's. The cells weren't relaxed again in our DFT code, which would usually change the energies only slightly."}, "notes": ["Where Ag has a partly filled d or f shell, its levels are less sure, since r²SCAN misplaces such a shell.", "The remaining notes are on the crystal's structure and ground state.", "r²SCAN puts Cu's and Ag's filled d levels too high, so such a compound's gap is typically 0.8 to 1.5 eV too narrow, and can close."], "caution": "Some of these results are doubtful; see the notes after them.", "values": {"host_band_gap_eV": 0.81, "stable_charges": [1, 0], "transition_levels": [{"charges": "+1/0", "above_valence_band_eV": 0.65, "below_conduction_band_eV": 0.16, "kind": "shallow donor"}], "formation_energy_with_fermi_level_at_valence_band_top_eV": {"+1": 0.84, "0": 1.49}, "formation_energy_with_fermi_level_in_mid_gap_eV": 1.24, "growth_for_these_energies": {"chemical_potentials_from_elements_at_0_K_eV": {"Ag": -0.01}, "in_equilibrium_with": ["solid Ag₃O from the Materials Project", "solid SiO₂ from the Materials Project", "solid Ag₂SeO₃ from the Materials Project"]}}, "structure": {"origin_choice": 2, "cell": {"a": 7.024, "c": 18.122}, "sites": [["Ag", "8e", 0, 0.25, 0.111], ["Ag", "16f", 0.2022, 0, 0], ["Si", "4a", 0, 0.75, 0.125], ["Se", "4b", 0, 0.25, 0.375], ["O", "16h", 0, 0.057, 0.4268], ["O", "16h", 0, 0.0577, 0.8231]], "relaxed_in": "r²SCAN", "starting_structure": "a guess, made by putting other elements into another crystal's structure, and relaxing or resizing it with learned potentials"}, "ground_state": {"method": "r²SCAN", "program": "our DFT code", "energy_above_hull_meV_per_atom": 0, "magnetic_order": "none"}, "notes_on_the_results": {"notes": ["Charges from +3 to −1 were calculated, in a supercell of 64 atoms whose images lie 9.9 Å apart. There, at one mean-value k-point, away from Γ, VASP relaxed nine defect structures with PBEsol, and then, with r²SCAN, the best at each charge that the defect held. A relaxation stops, often at its first step in the second functional, once it is predicted to gain under 4 meV more in the first or 8 meV in the second, and that gain is counted. One that runs out of steps may have up to 50 meV left. The size correction (after Kumagai and Oba) uses a static permittivity of 8.2 to 9.0 by axis, from our DFT code's perturbation theory with r²SCAN. That functional gives this crystal next to no gap, so the permittivity is a rough one, from a coarse k-mesh that avoids the points of high symmetry.", "Aligned by the mean electrostatic potential, HSE06's valence-band top lies 0.68 eV below r²SCAN's, and its conduction-band bottom 0.12 eV above r²SCAN's, whose gap is 0.01 eV with the supercell's settings. Since its bands meet or nearly do, r²SCAN's edges needn't be the same states as HSE06's, so whatever rests on them is rough. Unless it is said below, a deep level stays put while those edges move, so its depth changes by that edge's shift.", "The formation energies and levels are from single points in our DFT code with r²SCAN, at the same k-point, on the structures that VASP relaxed: the perfect cell's and the defect's at a charge of +1. The elements' energies are our DFT code's too, as the chemical potentials are. The structures, the spins, the orbitals that decide which states count and the band masses are VASP's. So are r²SCAN's own gap and band edges above.", "The level (+1/0) is shallow: no deeper state of its electron was found by a search that began in PBEsol, and a hydrogen-like model with a calculated band mass of 0.88 free-electron masses binds it by roughly 0.16 eV.", "At a charge of +1, it has 2 O at 2.31 to 2.77 Å and 4 Ag at 2.58 to 2.79 Å, and one Ag atom has moved 1.4 Å away from it.", "By these energies the crystal can't form from O₂ at 1000 K and 1 bar (−1.10 eV for O), so the growth that needs the least of that gas is taken, whether or not it is the best. From its element at 0 K, whatever else that would form, it costs 0.01 eV less.", "Only its likeliest places were calculated, so a lower one may have been missed. With so narrow a gap in r²SCAN the bands are far from parabolic, so the band mass is rough, and so is a shallow level's depth. Only the nearest neighbours are listed, so longer bonds may be left out."]}, "run_times": {"this_property": ["Our DFT code, r²SCAN single point (32 atoms, 32 k-points): 19 s on 4 vCPUs (AMD EPYC).", "Our DFT code, HSE06 single point, 2 runs (32 atoms, 32 k-points): 2.8 to 3.0 min each on 16 vCPUs (AMD EPYC).", "Our DFT code, HSE06 single point with band energies (32 atoms, 32 k-points, bands at 3 k-points): 2.7 min on 32 vCPUs (AMD EPYC).", "Our DFT code, r²SCAN single point with band energies (32 atoms, 75 k-points, bands at 4 k-points): 11 s on 16 vCPUs (AMD EPYC).", "Our DFT code, r²SCAN DFPT permittivity and Born charges with their ground state (32 atoms, 3×3×3 k-mesh): 12 min on 16 vCPUs (AMD EPYC).", "Our DFT code, r²SCAN DFPT Γ-point phonons with their ground state (32 atoms, 3×3×3 k-mesh): 43 min on 16 vCPUs (AMD EPYC).", "pydefect, finite-size charge corrections, 9 runs: 2 s each on 4 vCPUs (AMD EPYC), summing to 18 s.", "Our DFT code, r²SCAN single point, 2 runs (1 k-point): 69 s (64 atoms) and 70 s (65 atoms, charged cell) on 4 vCPUs (Intel Xeon).", "Its runs, timed or not, include those on the perfect crystal, and any on an element, but not those behind its hull of competing phases."]}}